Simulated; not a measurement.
{"material": "P-3m1 La₂O₃(0001) on Fm-3m Rh(111)", "what": "A dielectric film's permittivity, and the inverse capacitance of its ideal interface, calculated in r²SCAN+rVV10", "check_against_measurements": "The interface capacitance from this method failed its check against measurements, so it is only an ideal, abrupt interface's and shouldn't be taken for a real device's. On six measured capacitors it did worse than guessing, being about 60 m²/F too low for two of amorphous Al₂O₃, for which sapphire stood in, and from 7 too low to 9 too high for the others. The permittivities were far better than guessing, but also missed the bars that were set beforehand: the static one through a few crystals with soft modes, and the electronic one narrowly.", "cell": {"method": "Both lattices are from r²SCAN+rVV10 in VASP, and the electrode is strained to fit the film. This is the pair's smallest fit, whose faces needn't be those that would grow. The learned potential PET-MAD, with D3's dispersion, relaxed 32 placings and chose the endings and how the two lie. r²SCAN+rVV10 in our DFT code then relaxed the stack to 0.01 eV/Å, within any symmetry that it nearly had, and with the electrode's last 3 Å held where that potential left it. The DFT runs have no spin. It wasn't searched for unstable modes, and nothing tests whether the two would react.", "film": {"bulk_lattice_lengths_A": [3.924, 3.924, 6.077], "atoms": 60, "thickness_between_outer_atoms_A": 22.4, "plane_at_the_interface_before_relaxing": "3 O"}, "electrode": {"bulk_lattice_lengths_A": [3.795, 3.795, 3.795], "atoms": 35, "thickness_between_outer_atoms_A": 9.4, "plane_at_the_interface_before_relaxing": "7 Rh", "strain_in_the_plane": "−4.3% and −4.3%"}, "shortest_distance_across": "2.12 Å, from the electrode's Rh to the film's O"}, "definitions": "The permittivity is along the film's normal. For a film of thickness t, 1/C per area is t/(ε ε₀) plus this one interface's inverse capacitance, and a capacitor's other interface adds its own. t counts from where the film would begin if all its atoms had the density of its middle, and each Å by which that plane is moved into the film adds 11.29/ε m²/F. A negative value only means that the film acts thinner than t. The added oxide thickness is the same quantity in Å of SiO₂. The electrode's imperfect screening is included. A small part of that, the Fermi level's rise within its bands, was worked out from its levels outside the program. Here t counts from 1.00 Å above the electrode's highest atom. Our DFT code's own output counts t from the input's dielectric_boundary, midway between the two sides, and lacks that small part, so it prints another value.", "with_relaxed_ions": {"method": "r²SCAN+rVV10, on 5×5 k-points with 0.15 eV of Gaussian smearing. A charged sheet over the film draws in 3×10¹² electrons per cm², and the values come from a straight line through the potential's change in the film. The ions relax in its field, at 0 K, with the film free along its normal and in shear but clamped in its plane. Constant forces cancel those that the first relaxation left.", "program": "Our DFT code (PAW, 500 eV)", "known_error": "The permittivity was a median of 4% from measurements at room temperature, on 39 crystals, but four of the five measured above 30 came out 18 to 110% too high. The inverse capacitance failed its check, and in trials on about 40 stacks a thicker film, a tighter relaxation or an electrode's finer k-mesh moved it by up to 0.8 m²/F, but for one that then fell into another structure.", "errors_from_the_lines_bend_and_any_leak_alone": {"permittivity": 0.2, "inverse_capacitance_m2_per_F": 0.04}, "static_permittivity": 25.1, "inverse_interface_capacitance_m2_per_F": -0.1, "added_oxide_thickness_A": 0.0}, "with_frozen_ions": {"method": "r²SCAN+rVV10, on 5×5 k-points with 0.15 eV of Gaussian smearing. A charged sheet over the film draws in 3×10¹² electrons per cm², and the values come from a straight line through the potential's change in the film. The ions are frozen.", "program": "Our DFT code (PAW, 500 eV)", "known_error": "The permittivity was 5% too high on average, against 36 measured crystals. This inverse capacitance wasn't compared with measurements. A k-mesh twice as fine moved it by up to 0.3 m²/F on ten electrodes. VASP repeated it within 0.5 on five of the six stacks that had a value in both codes.", "errors_from_the_lines_bend_and_any_leak_alone": {"permittivity": 0.02, "inverse_capacitance_m2_per_F": 0.1}, "electronic_permittivity": 4.42, "inverse_interface_capacitance_m2_per_F": -0.6, "added_oxide_thickness_A": -0.2}, "bulk_crystal": {"method": "The dielectric response of the film's bulk crystal in r²SCAN+rVV10, along the film's normal, at 0 K and in a fixed cell", "program": "our DFT code", "known_error": "Against measurements, the electronic value was 5% too high on average (41 crystals). The static one was a median of 5% off (43), but up to 60% too high where a mode is soft, and over three times too high in rutile.", "pressure_at_this_lattice_GPa": 0.3, "static_permittivity": 24.9, "electronic_permittivity": 4.42}, "structure": {"about": "As relaxed above. The first 60 atoms are the film's.", "cell_in_the_plane_A": [[0.0, 6.797], [-5.886, -3.398]], "symbols": "O La O La O O La O La O O La O La O O La O La O O La O La O O La O La O O La O La O O La O La O O La O La O O La O La O O La O La O O La O La O Rh Rh Rh Rh Rh Rh Rh Rh Rh Rh Rh Rh Rh Rh Rh Rh Rh Rh Rh Rh Rh Rh Rh Rh Rh Rh Rh Rh Rh Rh Rh Rh Rh Rh Rh", "positions_A": "-3.93 2.26 39.82; -1.97 1.13 39.21; -3.93 0.00 37.70; -3.93 2.26 36.22; -1.97 1.13 35.56; -3.93 2.26 33.78; -1.97 1.13 33.12; -3.93 0.00 31.63; -3.93 2.26 30.13; -1.97 1.13 29.48; -3.93 2.26 27.69; -1.97 1.12 27.03; -3.92 -0.01 25.54; -3.93 2.26 24.06; -1.97 1.12 23.39; -3.93 2.26 21.63; -1.96 1.17 20.95; -4.02 0.01 19.46; -3.93 2.26 17.87; -1.99 1.06 17.41; 0.00 2.26 39.82; -3.93 4.53 39.21; -5.89 -3.40 37.70; 0.00 2.26 36.22; -3.93 4.53 35.56; 0.00 2.26 33.78; -3.93 -2.27 33.12; 0.00 0.00 31.63; 0.00 2.26 30.13; -3.93 -2.27 29.48; 0.00 2.26 27.69; -3.92 -2.27 27.03; -0.01 -0.01 25.54; 0.00 2.26 24.07; -3.92 -2.27 23.39; -5.89 -1.14 21.66; -3.97 -2.28 20.95; -5.83 -3.33 19.46; 0.00 2.26 17.84; -3.86 4.54 17.41; -1.97 5.66 39.82; 0.00 4.53 39.21; -1.97 3.39 37.70; -1.97 5.66 36.22; -5.89 1.13 35.56; -1.97 5.66 33.78; 0.00 4.53 33.12; -1.97 3.39 31.63; -1.97 5.66 30.14; 0.00 4.53 29.48; -1.97 5.66 27.70; -0.01 4.53 27.03; -1.97 3.40 25.54; -1.97 5.66 24.02; -0.01 4.53 23.39; -1.97 5.66 21.53; -5.86 1.10 20.95; -1.93 3.31 19.46; -1.97 5.66 18.20; -0.05 4.58 17.41; -5.33 2.75 6.00; -5.61 -2.59 8.22; -4.21 3.72 10.44; -5.35 2.73 12.64; -5.63 -2.62 14.83; -2.81 3.23 6.00; -3.09 4.69 8.22; -1.68 4.21 10.45; -2.81 3.26 12.64; -3.15 4.68 15.42; -3.65 0.80 6.00; -3.93 2.26 8.22; -2.52 1.77 10.44; -3.62 0.79 12.64; -3.93 2.26 14.77; -0.28 3.72 6.00; -0.56 5.17 8.22; -5.05 1.29 10.44; -0.30 3.73 12.68; -0.53 5.12 15.42; -1.12 1.29 6.00; -1.40 2.75 8.22; 0.00 2.26 10.43; -1.13 1.27 12.68; -1.42 2.78 14.83; -1.97 5.66 6.00; -2.25 0.32 8.22; -0.85 -0.17 10.45; -1.97 5.66 13.21; -2.22 0.37 15.42; -4.49 -1.62 6.00; -4.77 -0.17 8.22; -3.36 -0.66 10.45; -4.47 -1.62 12.68; -4.73 -0.17 14.83"}, "run_times": ["structure search with the learned potential PET-MAD and D3 (95 atoms): 298 s on 16 vCPUs (AMD EPYC).", "r²SCAN+rVV10 relaxation of the stack in our DFT code (95 atoms): 405 s on 16 vCPUs (AMD EPYC).", "r²SCAN+rVV10 gating of the stack with frozen ions in our DFT code (95 atoms): 365 s on 16 vCPUs (AMD EPYC).", "r²SCAN+rVV10 gating of the stack with relaxed ions in our DFT code (95 atoms): 793 s on 32 vCPUs (AMD EPYC).", "r²SCAN+rVV10 dielectric response of the bulk crystal in our DFT code (5 atoms): 27 s on 16 vCPUs (AMD EPYC)."]}